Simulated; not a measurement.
{"formula": "Ag2CdIBr3", "space_group": "P1", "property": "band gap", "method": {"name": "HSE06, without phonons or spin–orbit coupling, but for the values that name the coupling", "program": "dft", "known_error": "In our tests on 80 compounds of Cu or Ag, HSE06 missed the measured gap by 0.35 eV on average, and was usually too narrow."}, "notes": ["The change that spin–orbit coupling makes to the gap is from HSE06 made self-consistent with it."], "structure": {"cell": {"a": 6.114, "b": 6.063, "c": 7.404, "alpha": 114.28, "beta": 114.93, "gamma": 90.18}, "sites": [["Ag", "1a", 0, 0, 0], ["Ag", "1a", 0.2512, 0.7408, 0.4913], ["Cd", "1a", 0.498, 0.5081, 0.9961], ["I", "1a", 0.642, 0.1481, 0.7129], ["Br", "1a", 0.1069, 0.6027, 0.7316], ["Br", "1a", 0.4114, 0.3689, 0.2547], ["Br", "1a", 0.8632, 0.8993, 0.2614]], "relaxed_in": "r²SCAN+rVV10", "starting_structure": "a calculated one from the Open Quantum Materials Database"}, "values": {"band_gap_eV": 2.85, "gap_type": "direct", "valence_top_at": "Γ", "conduction_bottom_at": "Γ", "least_direct_gap_eV": 2.85, "band_gap_with_spin_orbit_eV": 2.69, "least_direct_gap_with_spin_orbit_eV": 2.69}, "ground_state": {"method": "r²SCAN+rVV10", "program": "dft", "energy_above_hull_meV_per_atom": 73, "band_gap_eV": 2.05, "band_gap_with_spin_orbit_eV": 1.94, "magnetic_order": "none"}, "run_times": {"this_property": ["HSE06 single point with band energies, 2 runs (7 atoms): 16 s (3×3×3 k-mesh, bands at 1 k-point) and 30 s (48 k-points, bands at 4 k-points) on 16 vCPUs (Intel Xeon).", "HSE06+SOC single point with band energies (7 atoms, 3×3×3 k-mesh, bands at 1 k-point): 2.1 min on 16 vCPUs (Intel Xeon).", "Together these used 45 vCPU-minutes."]}}